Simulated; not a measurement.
{"formula": "BaH2", "space_group": "Pnma", "property": "relaxed structure and ground state", "method": {"name": "BEEF-vdW", "program": "VASP 6.6.1", "in_general": "The crystal is relaxed with density functional theory in VASP, a plane-wave PAW code, using BEEF-vdW, a nonlocal van der Waals functional that was trained on molecules, solids and surfaces, with spin. DFT starts from a learned potential's guess (PET-MAD or PET-OMat) where that lies near the starting structure, and from the starting structure too where the guess goes far. A few collinear magnetic orders are tried wherever a moment survives, and the relaxation keeps the starting symmetry unless such an order lowers it. All this is at 0 K, for perfectly ordered crystals, without zero-point energy, spin–orbit coupling or a Hubbard U. VASP gives the energies, forces and stresses, and our own optimiser moves the atoms and the cell, with the stress corrected for the finite cutoff."}, "structure": {"cell": {"a": 6.902, "b": 4.179, "c": 7.933}, "sites": [["Ba", "4c", 0.2393, 0.25, 0.1124], ["H", "4c", 0.3558, 0.25, 0.4282], ["H", "4c", 0.4717, 0.25, 0.8236]], "relaxed_in": "BEEF-vdW", "starting_structure": "a measured one from the Crystallography Open Database", "before_relaxation": {"space_group": "Pnma", "cell": {"a": 6.792, "b": 4.168, "c": 7.858}, "sites": [["Ba", "4c", 0.2397, 0.25, 0.1114], ["H", "4c", 0.354, 0.25, 0.4135], ["H", "4c", 0.457, 0.25, 0.826]]}}, "values": {"volume_Å3_per_atom": 19.07, "density_g_per_cm3": 4.04, "formation_energy_eV_per_atom": -0.549, "band_gap_eV": 3.21, "least_direct_gap_eV": 3.71, "magnetic_order": "none"}, "measured": ["Measured at an unlisted temperature: a = 6.792 Å, b = 4.168 Å and c = 7.858 Å (Zeitschrift für Kristallographie 209, 458, 1994; COD 8103886). The relaxed volume is 2.9% larger. In the measured cell, the relaxed fractional coordinates put every atom but H within 0.01 Å of its measured place, and every H within 0.12 Å. A measured place of H is often rough, above all where it was found with X-rays, which hardly see H and put it too near the atom that it is bonded to."], "notes_on_the_results": {"notes": ["Relaxed BaH₂: space group Pnma, 12 atoms in the primitive cell, 19.07 Å³ per atom, 4.04 g/cm³", "Neighbours: Ba has 9 H at 2.63 to 3.05 Å. H1 has 4 Ba (3 at 2.63 and 1 at 2.67 Å). H2 has 5 Ba (1 at 2.80, 2 at 2.93 and 2 at 3.05 Å).", "Formation energy: −0.549 eV per atom, from bcc Ba (space group Im-3m) and H₂ molecules.", "Magnetism: no moments survive from a start with parallel spins.", "Band gap (BEEF-vdW): 3.21 eV, indirect, from a point near k = (0.25, 0, 0) to a point near k = (0.41, 0.35, 0.04). The least direct gap is 3.71 eV, at a point near k = (0.39, 0.34, 0.03). Here k is in the reciprocal axes of the conventional cell."]}, "run_times": {"this_calculation": ["VASP, BEEF-vdW single point, 2 runs (12 atoms): 58 s (24 k-points, spin-polarised, light settings) and 64 s (90 k-points) on 16 vCPUs (AMD EPYC).", "The learned potential PET-OMat, finite-difference Hessian to precondition DFT's relaxation (12 atoms): 9 s on 4 vCPUs (AMD EPYC).", "VASP, BEEF-vdW relaxation (12 atoms, 24 k-points, 3 steps): 98 s on 16 vCPUs (AMD EPYC).", "VASP, BEEF-vdW single point with band energies (12 atoms, 54 k-points, bands at 130 k-points): 2.0 min on 16 vCPUs (AMD EPYC).", "Together these used 91 vCPU-minutes."]}}